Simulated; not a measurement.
{"material": "amorphous W₆₂Si₃₈", "nominal_atomic_percent": {"Si": 38.0, "W": 62.0}, "how_its_cells_were_made": "The learned potential PET-MAD-S 1.6 cooled 6 melts of about 100 atoms (starting temperature 2800 to 3200 K) at 31 to 35 K/ps, with its pressure corrected to DFT's, to 45% of their starting temperature, and then to 300 K in a few ps. VASP, in r²SCAN at one k-point, without spin, then relaxed each glass's atoms and volume at 0 K. So fast a quench leaves more disorder than a real glass has, and the composition may really crystallise or unmix.", "cell": "Number 1 of 5. One cell's values scatter about the glass's.", "atoms_in_the_cell": {"Si": 38, "W": 62}, "structure": {"method": "A learned potential's quench, relaxed in r²SCAN by VASP.", "cubic_cell_side_angstrom": 11.431, "positions_angstrom": {"Si": [[9.65, 9.06, 1.86], [1.09, 5.33, 10.34], [1.99, 9.94, 3.82], [7.39, 4.61, 9.42], [0.86, 2.14, 1.47], [8.69, 9.75, 5.32], [5.42, 7.87, 10.57], [2.14, 11.39, 8.52], [7.14, 5.69, 2.56], [2.82, 7.55, 3.3], [8.02, 11.05, 10.66], [8.58, 1.71, 9.43], [8.45, 3.01, 4.96], [2.3, 8.78, 7.6], [6.14, 7.81, 1.49], [7.11, 2.59, 2.94], [3.25, 1.87, 9.48], [9.85, 7.8, 9.23], [5.13, 5.78, 8.84], [7.13, 5.02, 6.86], [1.5, 9.45, 11.38], [5.86, 10.51, 4.91], [5.42, 6.61, 6.33], [1.56, 4.86, 6.04], [0.02, 1.53, 6.03], [3.53, 1.8, 2.54], [4.9, 1.81, 7.55], [3.99, 5.53, 11.08], [9.65, 2.78, 7.3], [7.96, 0.4, 3.9], [10.43, 6.55, 1.79], [8.6, 4.01, 1.09], [3.65, 2.92, 4.91], [0.8, 2.8, 10.16], [10.11, 3.83, 10.0], [6.97, 0.06, 7.24], [0.02, 3.48, 3.74], [10.75, 10.54, 6.89]], "W": [[6.45, 9.78, 9.19], [1.69, 10.79, 6.15], [6.59, 5.7, 0.08], [6.22, 4.39, 4.51], [2.7, 7.51, 9.89], [9.99, 7.74, 4.0], [5.22, 3.39, 1.43], [8.96, 10.1, 8.52], [10.97, 10.26, 4.44], [0.59, 6.6, 8.09], [0.65, 8.55, 2.19], [9.16, 6.0, 10.86], [0.7, 5.88, 3.61], [9.32, 5.3, 8.02], [2.74, 3.38, 0.21], [11.43, 7.43, 11.05], [7.92, 6.75, 5.3], [3.81, 8.75, 5.5], [7.25, 2.73, 7.63], [8.04, 8.49, 11.25], [0.34, 3.65, 7.85], [1.96, 6.18, 1.16], [3.62, 8.32, 0.87], [9.33, 4.86, 3.49], [4.55, 5.77, 2.13], [10.62, 5.52, 5.77], [7.27, 1.85, 0.42], [3.74, 10.23, 10.08], [5.71, 0.49, 2.57], [5.82, 10.22, 0.52], [10.13, 1.67, 0.0], [4.59, 9.46, 2.98], [9.93, 8.01, 6.75], [8.51, 11.26, 1.57], [3.56, 5.59, 4.76], [4.42, 10.83, 7.26], [4.35, 1.12, 0.2], [10.92, 0.9, 8.83], [2.72, 4.3, 8.81], [7.42, 9.26, 3.16], [5.65, 7.31, 4.0], [0.07, 11.23, 1.92], [3.68, 0.27, 4.58], [6.11, 1.68, 5.27], [2.35, 3.92, 2.82], [6.76, 8.83, 6.51], [5.99, 0.86, 9.57], [10.38, 10.21, 11.06], [2.86, 10.91, 1.62], [5.27, 3.41, 9.97], [4.74, 4.12, 6.9], [1.47, 0.5, 10.88], [4.7, 8.2, 8.19], [1.28, 1.27, 3.84], [7.41, 7.16, 8.67], [1.17, 7.83, 5.4], [9.61, 2.12, 2.62], [0.44, 9.5, 8.96], [2.38, 2.02, 7.02], [11.2, 4.33, 0.88], [3.1, 6.41, 7.23], [9.02, 0.79, 6.05]]}}, "density": {"method": "The volume that VASP's r²SCAN gave after the learned potential's quench.", "known_error": "Against 31 measured amorphous metals it was 3% high on average, and its root-mean-square error in a change was 9%.", "g_per_cm3": 13.9}, "resistivity": {"method": "Calculated by the Kubo–Greenwood formula, in r²SCAN without spin, by our plane-wave PAW DFT code, at 500 eV on a shifted 3×3×3 mesh. The formula's delta function is broadened to a half-width of 0.1 eV at 1/e of its height. The conductivity is averaged over the axes. The structure is VASP's relaxed one, with no thermal motion, so the temperature enters only by the Fermi function. Spin–orbit coupling, localisation beyond the cell, and a real sample's impurities, voids and surfaces are left out.", "known_error": "It narrowly missed our bar on 93 measured amorphous metals with under 40% of Mn, Fe and Co. It was about 10% low on average, and the root-mean-square error of the logarithm was 26% (32% among films), against 53% for one constant. By a split made afterwards, the 71 that are based on transition metals give 21% against 28%, with 83% of clearly different pairs in the right order, where our bar is 85%. All ten that measure over 300 µΩ cm came out at 0.4 to 0.7 of that. Only one of the 93 held nitrogen, and none was a boride or phosphide of an early transition metal.", "at_300_k_microohm_cm": 172.0, "at_other_broadenings_microohm_cm": {"0.05 eV": 201.0, "0.2 eV": 169.0, "0.4 eV": 166.0}, "notes_on_the_results": {"cautions": ["Among the checked alloys that were calculated at 100 to 200 µΩ cm, one constant did as well as this method (22%), so a small difference from another such alloy may not be real."]}}, "density_of_states": {"method": "Our sums over the same levels, in r²SCAN without spin, by our plane-wave PAW DFT code, each broadened by exp(−x²/s²) with s = 0.15 eV, and counting both spins.", "known_error": "It wasn't checked against measurements. A measured Sommerfeld coefficient is larger than the bare one, by the electrons' coupling to vibrations and spins.", "at_the_fermi_level_per_ev_and_atom": 0.5}, "run_times": ["r²SCAN ground state and Kubo–Greenwood sums in our DFT code (100 atoms): 172 s on 16 vCPUs (AMD EPYC)."]}